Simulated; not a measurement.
{"formula": "LiCu2Si", "space_group": "Fm-3m", "property": "optical response and colour of a metal", "method": {"name": "r²SCAN", "program": "dft", "known_error": "In our tests on 21 metals, its reflectance near 633 nm missed the measured one by 4 percentage points in the median, but by 19 to 28 in copper, TiN and AuAl₂, and in an earlier test by 38 in VN."}, "notes": ["The spectrum is that of independent particles, without local fields or spin–orbit coupling. The free electrons' damping isn't calculated, but taken as 0.1 eV. The transitions between bands are smeared by 0.1 eV, and their lifetimes, which would smooth peaks and dips, are left out.", "A reflectance is a flat surface's at normal incidence, and the colour is that of its mirror reflection in daylight. They and ε are means over polarisations. The film is free-standing and has that mean ε, and the sunlight is AM1.5G. The sphere is far smaller than the wavelength, and a value for a range is a mean over photon energy. The dip is the lowest clear local minimum from 390 to 750 nm, and its place is only rough.", "r²SCAN puts the filled d bands of Cu too high, so any transitions from them begin too low, in a true metal by some tenths of an eV.", "The lowest plasmon is taken as the first energy at which ε₁ rises through zero with an ε₂ under 2, or under 5 if that zero is sharp. The strongest peak of energy loss can lie far higher."], "caution": "The crystal's structure or ground state is in some doubt; see the notes after the results.", "structure": {"cell": {"a": 5.701}, "sites": [["Li", "4a", 0, 0, 0], ["Cu", "8c", 0.25, 0.25, 0.25], ["Si", "4b", 0.5, 0.5, 0.5]], "relaxed_in": "r²SCAN", "starting_structure": "a measured one from the Crystallography Open Database"}, "values": {"unscreened_plasma_energy_of_free_electrons_eV": 7.76, "lowest_plasmon_eV": 2.1, "interband_onset_eV": null, "width_of_clear_window_above_plasmon_eV": 0.0, "reflectance_percent": {"450 nm": 41, "550 nm": 15, "633 nm": 64, "650 nm": 76}, "permittivity_at_633_nm": {"ε1": -3.1, "ε2": 1.8}, "dip_in_reflectance": {"wavelength_nm": 560, "reflectance_percent": 14}, "interband_ε2": {"0.5 eV": 24, "0.75 eV": 13, "1 eV": 2.9, "1.25 eV": 1.0, "1.5 eV": 0.45, "2 eV": 1.2, "3 eV": 18, "5 eV": 6.1}, "plasmonic_quality_−ε1/ε2_at_633_nm": 1.7, "colour_CIELAB": {"L*": 56, "a*": 40, "b*": -21, "C*": 45}, "sunlight_absorbed_by_an_opaque_piece_percent": 30, "daylight_through_a_10_nm_film_percent": 71, "absorption_of_a_small_sphere_in_water_um2_per_um3": {"400 to 700 nm": 24, "700 to 1350 nm": 1.9}, "mean_interband_ε2_from_800_to_2500_nm": 6.8}, "ground_state": {"method": "r²SCAN", "program": "dft", "energy_above_hull_meV_per_atom": 10, "magnetic_order": "none"}, "notes_on_the_results": {"notes": ["With the transitions between bands, the lowest plasmon lies at 2.10 eV, where the mean ε₁ rises through zero and ε₂, with the free electrons' part, is 2.3. With such a loss a zero counts only if its width is under a fifth of its energy, and this one's width is 0.23 eV, which depends on the assumed damping.", "Up to 8 eV, the mean ε₂ of the transitions between bands has a local peak of 18 at 3.3 eV. It is already over 1 at 0.3 eV, the lowest energy that is looked at, so no onset is given. But it falls under 1 higher up. Counting only energies below 5 eV, it stays there longest from 1.25 eV, and that stretch ends at 1.96 eV. It is over 1 at the plasmon, so no clear window, in which it would stay under 1, opens there.", "Between 0.5 and 5 eV, a small sphere of it in water absorbs with its most prominent peak at 1.94 eV, where its cross-section for each volume is 121 μm² per μm³ and ε is −3.5 + 1.7i. The sphere's plasmon needs ε₁ near −3.5 and a small ε₂.", "The remaining notes are on the crystal's structure and ground state.", "Learned potentials relaxed some other structures of this formula and put them higher, and DFT didn't calculate them, so one may still be lower."]}, "run_times": {"this_property": ["r²SCAN single point with independent-particle optics (4 atoms, 11×11×11 k-mesh, 16 empty bands): 50 s on 4 vCPUs (AMD EPYC)."]}}